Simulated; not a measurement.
{"formula": "MgF2", "space_group": "P4_2/mnm", "property": "the electronic permittivity and Born charges in a chosen functional, on the same structure", "method": {"name": "the electrons' response, starting from the crystal as relaxed in r²SCAN", "program": "our DFT code", "settings": {"functional": "pbesol"}, "run_in": "PBEsol", "as_run": ["Our DFT code calculated the response to a field by perturbation theory in PBEsol, on the structure from r²SCAN."], "by_quantity": ["birefringence: PBEsol, on the structure from r²SCAN, of the electrons alone, at long wavelengths; in size", "electronic permittivity: PBEsol, on the structure from r²SCAN", "refractive index: PBEsol, on the structure from r²SCAN, of the electrons alone, at long wavelengths"], "in_general": "Perturbation theory in the chosen functional, with no U, gives the electrons' response to a uniform field, with local fields and exchange and correlation. The structure and magnetic order stay the ground state's, so a difference between functionals is the electrons' alone. Against about 20 crystals' measurements, the mean permittivity in PBEsol was typically 10% high, in r²SCAN 4% high and in HSE06 2% off, more at narrow gaps. Our DFT code, or in a repeat VASP, gives the permittivity and the Born charges, and our own scripts impose the crystal's symmetry and the charges' sum rule, and take square roots for the indices."}, "notes": ["Our DFT code calculated the response to a field by perturbation theory in PBEsol, on the structure from r²SCAN."], "structure": {"cell": {"a": 4.622, "c": 3.047}, "sites": [["Mg", "2a", 0, 0, 0], ["F", "4f", 0.3029, 0.3029, 0]], "relaxed_in": "r²SCAN", "starting_structure": "a measured one from the Crystallography Open Database"}, "values": {"electronic_permittivity_in_PBEsol": 2.04, "refractive_index_in_PBEsol": 1.429, "birefringence_in_PBEsol": 0.013}, "notes_on_the_results": {"notes": ["Electronic permittivity ε∞, with the ions held: 2.03 in the plane of a and b and 2.07 along c, with a mean of 2.04. Well below the gap and above the vibrations, the mean gives a refractive index of 1.429, and the birefringence is 0.013, with the higher index for a field along c.", "Born charges in e, as means over directions: Mg +2.01, F −1.00 (principal values −1.20, −1.03 and −0.78)."]}, "run_times": {"this_calculation": ["Our DFT code, PBEsol single point (6 atoms, 128 k-points): 1 s on 4 vCPUs (Intel Xeon).", "Our DFT code, PBEsol DFPT permittivity and Born charges with their ground state (6 atoms, 128 k-points): 9 s on 4 vCPUs (Intel Xeon).", "Together these used 40 vCPU-seconds."]}}